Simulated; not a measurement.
{"formula": "Na2HgGe2S6", "space_group": "Cc", "property": "electric field gradients and quadrupole couplings", "method": {"name": "r²SCAN", "program": "dft", "known_error": "These runs use's own PAW data, which differ from the ground state's."}, "notes": ["The gradients are for atoms at rest. Vzz is the tensor's principal value of largest size. A coupling is the size of eQVzz/h, for the isotope's tabulated quadrupole moment Q (Stone, IAEA, INDC(NDS)-0833, 2021). A site's number counts its element's sites in the structure's order.", "Spin–orbit coupling is left out, which can move the gradients at and beside Hg. In our tests it moved some heavy elements' by next to nothing, and Bi's in Bi₂Se₃ by over half.", "We haven't compared a gradient at Hg with measurement, so the known error doesn't cover it.", "The remaining notes are on the crystal's structure and ground state.", "The gap in r²SCAN is typically 20 to 30% too narrow, by our tests."], "caution": "Some of these results are doubtful; see the notes after them.", "values": {"sites": {"Na1": {"Vzz_1e21_V_per_m2": -0.31, "asymmetry": 0.93, "isotope": "23Na", "quadrupole_coupling_size_MHz": 0.775, "highest_NQR_line_MHz": 0.44}, "Na2": {"Vzz_1e21_V_per_m2": 0.46, "asymmetry": 0.78, "isotope": "23Na", "quadrupole_coupling_size_MHz": 1.16, "highest_NQR_line_MHz": 0.634}, "Hg": {"Vzz_1e21_V_per_m2": -6.39, "asymmetry": 0.14, "Vzz_axis": "at 21° to its shortest bond (to S)", "isotope": "201Hg", "quadrupole_coupling_size_MHz": 59.8, "highest_NQR_line_MHz": 30.0}, "Ge1": {"Vzz_1e21_V_per_m2": 5.87, "asymmetry": 0.86, "isotope": "73Ge", "quadrupole_coupling_size_MHz": 27.8, "highest_NQR_line_MHz": 4.34}, "Ge2": {"Vzz_1e21_V_per_m2": -7.66, "asymmetry": 0.84, "isotope": "73Ge", "quadrupole_coupling_size_MHz": 36.3, "highest_NQR_line_MHz": 5.69}, "S1": {"Vzz_1e21_V_per_m2": 13.6, "asymmetry": 0.93, "isotope": "33S", "quadrupole_coupling_size_MHz": 22.8, "highest_NQR_line_MHz": 13.0}, "S2": {"Vzz_1e21_V_per_m2": -15.9, "asymmetry": 0.61, "isotope": "33S", "quadrupole_coupling_size_MHz": 26.7, "highest_NQR_line_MHz": 14.2}, "S3": {"Vzz_1e21_V_per_m2": -15.7, "asymmetry": 0.69, "isotope": "33S", "quadrupole_coupling_size_MHz": 26.4, "highest_NQR_line_MHz": 14.2}, "S4": {"Vzz_1e21_V_per_m2": 14.0, "asymmetry": 0.97, "isotope": "33S", "quadrupole_coupling_size_MHz": 23.4, "highest_NQR_line_MHz": 13.5}, "S5": {"Vzz_1e21_V_per_m2": 15.0, "asymmetry": 0.78, "isotope": "33S", "quadrupole_coupling_size_MHz": 25.2, "highest_NQR_line_MHz": 13.8}, "S6": {"Vzz_1e21_V_per_m2": -15.0, "asymmetry": 0.69, "isotope": "33S", "quadrupole_coupling_size_MHz": 25.2, "highest_NQR_line_MHz": 13.5}}}, "structure": {"cell": {"a": 7.329, "b": 12.736, "c": 11.669, "beta": 98.82}, "sites": [["Na", "4a", 0, 0.0107, 0], ["Na", "4a", 0.1082, 0.3004, 0.6392], ["Hg", "4a", 0.1686, 0.2501, 0.2887], ["Ge", "4a", 0.0418, 0.3617, 0.0136], ["Ge", "4a", 0.3566, 0.0237, 0.7657], ["S", "4a", 0.0948, 0.0544, 0.2759], ["S", "4a", 0.1128, 0.4334, 0.8492], ["S", "4a", 0.3058, 0.3426, 0.1274], ["S", "4a", 0.3471, 0.1857, 0.8193], ["S", "4a", 0.371, 0.2798, 0.4877], ["S", "4a", 0.391, 0.0008, 0.0774]], "relaxed_in": "r²SCAN", "starting_structure": "a guess, made by putting other elements into another crystal's structure, and relaxing or resizing it with learned potentials"}, "ground_state": {"method": "r²SCAN", "program": "dft", "energy_above_hull_meV_per_atom": 2, "magnetic_order": "none"}, "notes_on_the_results": {"notes": ["Among the atoms of Hg, Vzz lies along 2 different directions.", "Where the asymmetry is near 1, Vzz's sign and axis say little."]}, "run_times": {"this_property": ["r²SCAN single point with electric field gradients (22 atoms, 75 k-points): 87 s on 4 vCPUs (Intel Xeon)."]}}